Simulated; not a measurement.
{"formula": "RuGe4P4", "space_group": "P1", "property": "infrared spectrum", "method": {"name": "r²SCAN, from the harmonic vibrations at Γ and the Born charges", "program": "dft", "known_error": "In our tests of r²SCAN on 200 measured infrared and Raman lines of 41 crystals, half of the frequencies were within 1.6% and nine in ten within 7%, soft ones worst, but no intensity was compared with a measurement."}, "notes": ["By symmetry, the optical modes are 24A, seen in both Raman and infrared spectra.", "Only a few kinds of bond are examined in naming a mode's motion, so it may also stretch others.", "The lines are at their harmonic, transverse frequencies. Stability away from Γ wasn't calculated. Intensities are areas, averaged over directions and for a mole of the formula as it's written. A relative one has the largest as 100. Only the main shares of the kinetic energy are given.", "The remaining notes are on the crystal's structure and ground state.", "The gap in r²SCAN is typically 20 to 30% too narrow, by our tests."], "values": {"infrared_active_lines": 24, "strongest_line_cm-1": 226, "its_intensity_km_per_mol": 362, "total_intensity_km_per_mol": 1992, "highest_polar_longitudinal_frequency_cm-1": 420, "lines": [{"frequency_cm-1": 140, "symmetry": "A", "relative_intensity": 3, "raman_active": true, "kinetic_energy": "Ge 82%, P 15%"}, {"frequency_cm-1": 147, "symmetry": "A", "relative_intensity": 1, "raman_active": true, "kinetic_energy": "Ge 83%, P 16%"}, {"frequency_cm-1": 148, "symmetry": "A", "relative_intensity": 2, "raman_active": true, "kinetic_energy": "Ge 82%, P 15%"}, {"frequency_cm-1": 156, "symmetry": "A", "relative_intensity": 9, "raman_active": true, "kinetic_energy": "Ge 78%"}, {"frequency_cm-1": 170, "symmetry": "A", "relative_intensity": 5, "raman_active": true, "kinetic_energy": "Ge 75%, P 15%"}, {"frequency_cm-1": 172, "symmetry": "A", "relative_intensity": 16, "raman_active": true, "kinetic_energy": "Ge 79%"}, {"frequency_cm-1": 179, "symmetry": "A", "relative_intensity": 8, "raman_active": true, "kinetic_energy": "Ge 78%"}, {"frequency_cm-1": 199, "symmetry": "A", "relative_intensity": 8, "raman_active": true, "kinetic_energy": "Ge 82%"}, {"frequency_cm-1": 212, "symmetry": "A", "relative_intensity": 39, "raman_active": true, "kinetic_energy": "Ge 71%, Ru 25%"}, {"frequency_cm-1": 226, "symmetry": "A", "relative_intensity": 100, "raman_active": true, "kinetic_energy": "Ru 53%, Ge 43%"}, {"frequency_cm-1": 236, "symmetry": "A", "relative_intensity": 65, "raman_active": true, "kinetic_energy": "Ge 48%, Ru 46%"}, {"frequency_cm-1": 242, "symmetry": "A", "relative_intensity": 79, "raman_active": true, "kinetic_energy": "Ru 55%, Ge 38%"}, {"frequency_cm-1": 324, "symmetry": "A", "relative_intensity": 38, "raman_active": true, "kinetic_energy": "P 82%", "motion": "stretches Ge–P"}, {"frequency_cm-1": 333, "symmetry": "A", "relative_intensity": 18, "raman_active": true, "kinetic_energy": "P 83%, Ge 15%", "motion": "stretches Ge–P"}, {"frequency_cm-1": 343, "symmetry": "A", "relative_intensity": 8, "raman_active": true, "kinetic_energy": "P 85%", "motion": "stretches Ge–P"}, {"frequency_cm-1": 350, "symmetry": "A", "relative_intensity": 4, "raman_active": true, "kinetic_energy": "P 88%", "motion": "stretches Ge–P"}, {"frequency_cm-1": 357, "symmetry": "A", "relative_intensity": 20, "raman_active": true, "kinetic_energy": "P 80%, Ge 19%", "motion": "stretches Ge–P"}, {"frequency_cm-1": 365, "symmetry": "A", "relative_intensity": 41, "raman_active": true, "kinetic_energy": "P 83%, Ge 17%", "motion": "stretches Ge–P"}, {"frequency_cm-1": 370, "symmetry": "A", "relative_intensity": 7, "raman_active": true, "kinetic_energy": "P 86%", "motion": "stretches Ge–P"}, {"frequency_cm-1": 378, "symmetry": "A", "relative_intensity": 16, "raman_active": true, "kinetic_energy": "P 85%", "motion": "stretches Ge–P"}, {"frequency_cm-1": 385, "symmetry": "A", "relative_intensity": 28, "raman_active": true, "kinetic_energy": "P 82%, Ge 18%", "motion": "stretches Ge–P"}, {"frequency_cm-1": 399, "symmetry": "A", "relative_intensity": 17, "raman_active": true, "kinetic_energy": "P 79%, Ge 20%", "motion": "stretches Ge–P"}, {"frequency_cm-1": 404, "symmetry": "A", "relative_intensity": 5, "raman_active": true, "kinetic_energy": "P 81%, Ge 18%", "motion": "stretches Ge–P"}, {"frequency_cm-1": 419, "symmetry": "A", "relative_intensity": 14, "raman_active": true, "kinetic_energy": "P 80%, Ge 19%", "motion": "stretches Ge–P"}]}, "structure": {"cell": {"a": 5.081, "b": 5.783, "c": 6.339, "alpha": 85.69, "beta": 68.44, "gamma": 70.76}, "sites": [["Ru", "1a", 0, 0, 0], ["Ge", "1a", 0.2368, 0.3325, 0.4289], ["Ge", "1a", 0.3567, 0.5804, 0.881], ["Ge", "1a", 0.6673, 0.7642, 0.224], ["Ge", "1a", 0.8401, 0.9642, 0.6855], ["P", "1a", 0.1535, 0.0059, 0.3098], ["P", "1a", 0.3295, 0.2116, 0.7631], ["P", "1a", 0.6307, 0.3915, 0.1179], ["P", "1a", 0.7639, 0.6296, 0.562]], "relaxed_in": "r²SCAN", "starting_structure": "a calculated one from the Alexandria database"}, "ground_state": {"method": "r²SCAN", "program": "dft", "energy_above_hull_meV_per_atom": 34, "magnetic_order": "none"}, "notes_on_the_results": {"notes": ["The Born charges, as means over directions and each element's atoms, are −5.59 for Ru, 1.96 for Ge and −0.56 for P. A line's dipole needn't follow from the mean Born charges, since their principal values run from −6.94 to −4.23 for Ru, from 1.09 to 2.70 for Ge and from −2.04 to 0.76 for P."]}, "run_times": {"this_property": ["r²SCAN DFPT Γ-point phonons, permittivity and Born charges with their ground state (9 atoms, 150 k-points, further k-points of its own for the field's response): 73 s on 16 vCPUs (AMD EPYC)."]}}